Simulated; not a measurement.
{"formula": "ScTi3N4", "space_group": "Cmmm", "property": "relaxed structure and formation energy", "method": {"name": "r²SCAN", "program": "dft", "known_error": "On compounds other than oxides and halides in our tests, it missed measured formation enthalpies by 0.06 eV per atom and volumes by 1.6% on average. Its competing phases and elements may have used any of our builds. Put on one zero, their energies agreed within 0.13 meV per atom in nine of ten, but about one magnetic run in fifty ended in another state."}, "notes": ["A learned potential took the relaxation's first steps, and DFT finished it. No distortion of lower symmetry was looked for, except any that an order of spins or orbitals brings, so the crystal may be unstable against one.", "The hull is built from a list of measured and predicted phases of these elements, in the same method. Most of those were relaxed by a learned potential and then loosely by DFT, which in a few left the potential's cell as it was.", "In our tests the cohesive energies of 22 transition metals missed by 0.4 eV per atom on average, and a compound carries its elements' errors in proportion.", "The states at the Fermi level are averaged over about 0.1 eV.", "A label such as Ti1 counts that element's sites, in the structure's order.", "The formation energy is relative to hcp Sc (ferromagnetic in r²SCAN, unlike the real metal; the moments lower that metal by about 40 meV per Sc atom), ω-Ti (lower in r²SCAN than its usual form) and N₂ molecules.", "Our list of phases has no other structure of this formula, so none was compared."], "values": {"formation_energy_eV_per_atom": -1.993, "energy_above_hull_meV_per_atom": 11, "cohesive_energy_eV_per_atom": 6.65, "band_gap_eV": 0.0, "states_at_fermi_level_per_eV_per_atom": 0.38, "unenhanced_sommerfeld_coefficient_mJ_per_K2_per_mol_of_atoms": 0.89, "density_g_per_cm3": 5.14, "volume_Å3_per_atom": 9.88, "magnetic_order": "none", "dimensions_of_bonding": 3, "is_polar": false, "nearest_neighbours_Å": {"Ti–N": 2.11, "Sc–N": 2.18}, "neighbours": {"Sc": "6 N at 2.18 Å, 2 Sc at 3.03 Å and 10 Ti (8 at 3.03 and 2 at 3.04 Å) [ScN₆ octahedron]", "Ti1": "6 N at 2.11 Å, 10 Ti at 3.03 Å and 2 Sc at 3.04 Å [TiN₆ octahedron]", "Ti2": "6 N at 2.15 Å, 8 Ti (6 at 3.03 and 2 at 3.04 Å) and 4 Sc at 3.03 Å [TiN₆ octahedron]", "N1": "4 Ti (2 at 2.11 and 2 at 2.15 Å) and 2 Sc at 2.18 Å", "N2": "5 Ti (1 at 2.11 and 4 at 2.15 Å) and 1 Sc at 2.18 Å"}, "lowest_mixture_of_other_formulas": [{"formula": "TiN", "space_group": "Fm-3m", "share_of_atoms": 0.5, "formation_energy_eV_per_atom": -1.943, "structure_is_from": "the Materials Project"}, {"formula": "ScTiN2", "space_group": "R-3m", "share_of_atoms": 0.5, "formation_energy_eV_per_atom": -2.065, "structure_is_from": "Alexandria"}], "energy_above_that_mixture_meV_per_atom": 11}, "structure": {"cell": {"a": 6.077, "b": 8.579, "c": 3.031}, "sites": [["Sc", "2a", 0, 0, 0], ["Ti", "2b", 0.5, 0, 0], ["Ti", "4f", 0.25, 0.25, 0.5], ["N", "4h", 0.2587, 0, 0.5], ["N", "4i", 0, 0.2541, 0]], "relaxed_in": "r²SCAN", "before_relaxation": {"source": "a calculated one from the Alexandria database", "space_group": "Cmmm", "cell": {"a": 6.115, "b": 8.62, "c": 3.039}, "sites": [["Sc", "2a", 0, 0, 0], ["Ti", "2b", 0.5, 0, 0], ["Ti", "4f", 0.25, 0.25, 0.5], ["N", "4h", 0.2584, 0, 0.5], ["N", "4i", 0, 0.254, 0]]}}, "notes_on_the_results": {"notes": ["Through its 6 N, Sc shares edges with 2 Sc and 10 Ti, and corners with 6 Ti. Through its 6 N, Ti1 shares edges with 2 Sc and 10 Ti, and corners with 6 Sc. Through its 6 N, Ti2 shares edges with 4 Sc and 8 Ti, and corners with 6 Ti (Ti–N–Ti 177 to 178°).", "The relaxed crystal is itself among the listed phases, one from Alexandria.", "No lower state came from starting with parallel or opposed spins."]}, "run_times": {"relaxation_and_ground_state": ["The learned potential PET-MAD, first guess at the structure, which DFT may not use (8 atoms): 12 s on 4 vCPUs (Intel Xeon).", "r²SCAN single point, 7 runs: from 4 s (8 atoms, 120 k-points, spin-polarised) to 29 s (16 atoms, 192 k-points, spin-polarised, light settings) on 4 vCPUs, summing to 73 s.", "r²SCAN single point, 4 runs: from 4 s (8 atoms, 1,024 k-points) to 13 s (16 atoms, 192 k-points, spin-polarised, light settings) on 16 vCPUs, summing to 28 s.", "r²SCAN relaxation, 2 runs (8 atoms): 10 s (1,024 k-points, 4 steps) and 17 s (432 k-points, 5 steps) on 4 vCPUs.", "r²SCAN single point with band energies (8 atoms, 600 k-points, bands at 454 k-points): 14 s on 4 vCPUs (AMD EPYC 9R45).", "Together these used 16 vCPU-minutes."]}}